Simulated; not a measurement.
{"formula": "Na2CuRhO4", "space_group": "P2/m", "property": "magnetic moments under pressure", "method": {"name": "r²SCAN, from cells of slightly less and more volume with the shape and atoms relaxed, at 0 K", "program": "dft", "known_error": "In our tests of r²SCAN on three strongly magnetic metals, the net moment's fall with pressure was within 12% of the measured one in two of them, but three times too small in YFe₂, and in 29 crystals whose d ln m/d ln V was 1 or more, another meta-GGA found no magnetic order in half, and typically differed by a factor of two in the rest."}, "notes": ["The remaining notes are on the crystal's structure and ground state.", "Without a U, r²SCAN can turn an insulating oxide or halide with moments into a metal.", "r²SCAN can give a metal moments that are too large, or that the real one lacks, and can choose the wrong order."], "caution": "The crystal's structure or ground state is in some doubt; see the notes after the results.", "structure": {"cell": {"a": 5.468, "b": 3.05, "c": 5.282, "beta": 108.84}, "sites": [["Na", "1a", 0, 0, 0], ["Na", "1f", 0, 0.5, 0.5], ["Cu", "1e", 0.5, 0.5, 0], ["Rh", "1g", 0.5, 0, 0.5], ["O", "2m", 0.2994, 0, 0.767], ["O", "2n", 0.2994, 0.5, 0.2665]], "relaxed_in": "r²SCAN", "starting_structure": "a calculated one, made by putting other elements into a structure from the Materials Project or the Crystallography Open Database and relaxing it with the learned potential PET-OMat"}, "values": {"log_moment_slope_with_log_volume": 0.03, "hydrostatic_bulk_modulus_GPa": 127}, "ground_state": {"method": "r²SCAN", "program": "dft", "energy_above_hull_meV_per_atom": 0, "magnetic_order": "ferromagnetic", "kind_of_order_is_decided_in_this_method": false}, "notes_on_the_results": {"notes": ["With 2% less and more volume (steps of 0.02 in ln V), and the shape and atoms relaxed, in the same magnetic order, the pressure changes by +2.65 and −2.41 GPa, which is a bulk modulus of 127 GPa. Each 1% of volume changes a by 0.47%, b by 0.24% and c by 0.28%, and the angles too.", "The integral of the spin density's size, which is 0.27 μB per atom, changes by −0.06% when squeezed and by +0.06% when stretched, so d ln m/d ln V is 0.03. The net moment doesn't change.", "The remaining notes are on the crystal's structure and ground state.", "The magnetic order is undecided, since the lowest states are too close to rank with confidence."]}, "run_times": {"this_property": ["r²SCAN relaxation in a fixed cell, 9 runs (8 atoms, 1,008 k-points, spin-polarised): from 19 s (1 step) to 1.8 min (3 steps) on 16 vCPUs (Intel Xeon), summing to 6.8 min."]}}